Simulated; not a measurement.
{"formula": "Y3PtAl3Si2", "space_group": "P-62m", "property": "electric field gradients and quadrupole couplings", "method": {"name": "r²SCAN", "program": "dft", "known_error": "These runs use's own PAW data, which differ from the ground state's."}, "notes": ["The gradients are for atoms at rest. Vzz is the tensor's principal value of largest size. A coupling is the size of eQVzz/h, for the isotope's tabulated quadrupole moment Q (Stone, IAEA, INDC(NDS)-0833, 2021).", "Spin–orbit coupling is left out, which can move the gradients at and beside Pt. In our tests it moved some heavy elements' by next to nothing, and Bi's in Bi₂Se₃ by over half.", "We haven't compared a gradient at Pt with measurement, so the known error doesn't cover it."], "caution": "Some of these results are doubtful; see the notes after them.", "structure": {"cell": {"a": 6.9, "c": 4.224}, "sites": [["Y", "3f", 0.4178, 0, 0], ["Pt", "1a", 0, 0, 0], ["Al", "3g", 0.7651, 0, 0.5], ["Si", "2d", "1/3", "2/3", 0.5]], "relaxed_in": "r²SCAN", "starting_structure": "a calculated one from the Open Quantum Materials Database"}, "values": {"sites": {"Y": {"Vzz_1e21_V_per_m2": -1.3, "asymmetry": 0.9}, "Pt": {"Vzz_1e21_V_per_m2": 0.28, "asymmetry": 0.0, "Vzz_axis": "along c"}, "Al": {"Vzz_1e21_V_per_m2": -1.75, "asymmetry": 0.25, "isotope": "27Al", "quadrupole_coupling_size_MHz": 6.2, "highest_NQR_line_MHz": 1.84}, "Si": {"Vzz_1e21_V_per_m2": -4.05, "asymmetry": 0.0}}}, "ground_state": {"method": "r²SCAN", "program": "dft", "energy_above_hull_meV_per_atom": 0, "magnetic_order": "none"}, "notes_on_the_results": {"notes": ["At Pt, a coarser mesh of k-points changes the gradient by 15%.", "By Löwdin's projections in the DFT code, Pt's d orbitals hold 8.95 electrons, and dxy + dx²−y² − (dxz + dyz)/2 − dz² is +0.10, with z along the axis of Vzz. These counts move charge from anions to cations, so they compare only between sites with like neighbours, and to about 0.03 electron. A positive imbalance makes Vzz more positive, but uneven p orbitals, which aren't counted, often outweigh it.", "The gradient at Pt is what is left of large parts that cancel.", "At Y, Al and Si, a coarser mesh of k-points may change the gradient by up to a quarter, or by 0.04 × 10²¹ V/m² where it is small.", "Where the asymmetry is near 1, Vzz's sign and axis say little."]}, "run_times": {"this_property": ["r²SCAN single point with electric field gradients (9 atoms, 2,736 k-points): 53 s on 4 vCPUs (Intel Xeon).", "r²SCAN single point with electric field gradients on a coarser k-mesh as a check (9 atoms, 1,215 k-points): 19 s on 4 vCPUs (Intel Xeon).", "r²SCAN single point (9 atoms, 588 k-points): 22 s on 4 vCPUs (AMD EPYC).", "Together these used 6.3 vCPU-minutes."]}}